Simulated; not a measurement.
{"formula": "Sr4IrBi", "space_group": "C2/c", "property": "plasma frequency and Fermi velocity", "method": {"name": "r²SCAN", "program": "The DFT code and BoltzTraP2 26.3.1", "known_error": "In our tests on 28 metals, its plasma frequencies missed the measured ones by 13% in the median and were mostly too high, most of all in the magnets Fe and FeSn, at 1.7 and 2.6 times the measured."}, "notes": ["BoltzTraP2 interpolated the bands from 1048 irreducible k-points. The sums over the Fermi surface are at 300 K, without spin–orbit coupling. The plasma frequency is Drude's, unscreened. All electrons are taken to have one mean free path λ, which isn't calculated. Correlations that make electrons heavier are left out.", "These are the figures of the magnetic order that is given, and can change much with that order.", "The remaining notes are on the crystal's structure and ground state.", "r²SCAN can give a metal moments that are too large, or that the real one lacks, and can choose the wrong order."], "caution": "The crystal's structure or ground state is in some doubt; see the notes after the results.", "values": {"plasma_frequency_eV": 1.74, "rms_fermi_velocity_1e5_m_per_s": 3.27, "resistivity_times_mean_free_path_1e-16_ohm_m2": 57.5, "lowest_plasma_frequency_eV": 1.33, "highest_plasma_frequency_eV": 2.09, "resistivity_times_mean_free_path_along_best_axis_1e-16_ohm_m2": 41.5, "resistivity_times_mean_free_path_along_worst_axis_1e-16_ohm_m2": 90.1, "spin_polarisation_of_current_percent": 19}, "structure": {"cell": {"a": 9.955, "b": 14.72, "c": 6.863, "beta": 119.2}, "sites": [["Sr", "8f", 0.1133, 0.167, 0.0777], ["Sr", "8f", 0.2225, 0.4391, 0.3101], ["Ir", "4e", 0, 0.9996, 0.25], ["Bi", "4e", 0, 0.6335, 0.25]], "relaxed_in": "r²SCAN", "starting_structure": "a calculated one from the Alexandria database"}, "ground_state": {"method": "r²SCAN", "program": "dft", "energy_above_hull_meV_per_atom": 82, "magnetic_order": "ferromagnetic", "kind_of_order_is_decided_in_this_method": false}, "notes_on_the_results": {"notes": ["The plasma frequency is 2.09 eV at 4° from c, 1.70 at 4° from the normal to the bc plane and 1.33 along b, with a root mean square of 1.74.", "The resistivity times λ is 41.5 × 10⁻¹⁶ Ω m² at 8° from c, 59.1 at 8° from the normal to the bc plane and 90.1 along b, with a harmonic mean of 57.5.", "The mean plasma frequency is 1.34 eV for the majority spin and 1.10 eV for the minority spin, which add in squares. In these sums the two spins have 0.18 and 0.22 states per eV and atom, with root-mean-square velocities of 3.77 and 2.79 × 10⁵ m/s. With one relaxation time, the current's spin polarisation is 19%, in favour of the majority spin.", "The remaining notes are on the crystal's structure and ground state.", "The magnetic order is undecided, since no order with opposed spins was tried."]}, "run_times": {"this_property": ["r²SCAN single point with band energies, 8 runs (12 atoms, 240 k-points, spin-polarised): from 72 s (bands at 53 k-points) to 3.5 min (bands at 320 k-points) on 16 vCPUs (AMD EPYC), summing to 18 min.", "BoltzTraP2, band interpolation and Boltzmann transport, 4 runs (12 atoms): from 3 s (9 bands, 53 irreducible k-points) to 6 s (11 bands, 1,048 irreducible k-points) on 4 vCPUs (Intel Xeon), summing to 15 s.", "Together these used 4.8 vCPU-hours."]}}